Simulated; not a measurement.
{"film": "amorphous Y₂Si₂O₇", "gas": "H₂O", "method": "Plane-wave PAW DFT in VASP 6.6.1, at Γ, in fixed periodic cells with one neutral molecule or atom of the gas. The learned potential PET-MAD-S 1.6, with D3, proposed the sites and paths, and chose the optimiser's steps. Any structure here was then relaxed on r²SCAN+rVV10's own forces, with a cutoff of 400 eV and VASP's standard PAW datasets for most non-metals. Those settings also gave the vibrations, and leave multiple bonds such as N₂'s about 1% too long. Energies are single points at those structures, with more accurate datasets and a cutoff of 600 eV, in r²SCAN+rVV10, rev-vdW-DF2, PBE0-D3(BJ) and r²SCAN. The last lacks long-range dispersion, and any of them may prefer another site or path than the first's. Spin is assumed to be absent. Energies have no zero-point or thermal term, unless they say so.", "cells": "The film is modelled by 5 periodic cells, with no surface, which were chosen from 8 for a low energy and a wide gap. They were quenched from the melt, with springs to keep hot anions from pairing: 5 by the learned potential NEP89, under 1 GPa, at a median of about 9 K/ps. The learned potential PET-MAD-S 1.6 then annealed each briefly and kept whichever of 210 or more local disturbances lowered it, and r²SCAN+rVV10 relaxed it to zero stress. This case tried 5 of them, with their atoms relaxed again in VASP.", "check_against_measurements": "This case has no verdict of its own. r²SCAN+rVV10's medians, with zero-point energy, were compared with measurements by marks that were set beforehand. For He, Ne, H₂, O₂, Ar and N₂ in plain, melt-quenched amorphous SiO₂ they're 0.07 eV from silica glass's heats of solution on average, and five bind too strongly. That passes the mark of 0.1 eV, but is 64% of their mean size, so it shows little more than that they're small. SiO₂ of ordinary density that was built by bond switching does the same.", "known_errors": "These are in r²SCAN+rVV10, with percentages of the values' mean size. A case's cells scatter by 0.12 eV (33%) on average, as a standard deviation, so a median of five is itself rough. In cells of 22 films, nearly all of light elements, eight k-points, relaxing at the final settings, or single points in a second code (our DFT code) each moved the value by at most 0.006 eV (under 2%) on average, as did eight copies of the cell with one molecule, in the learned potential. A harder search from another seed found a site more than 0.05 eV lower in 1 of 30 cells, by 0.38 eV (57% of that one).", "film_alone": {"atoms_in_a_cell": {"O": 70, "Si": 20, "Y": 20}, "density_g_per_cm3": 4.0, "median_gap_at_Γ_eV": {"r²SCAN+rVV10": 4.72, "rev-vdW-DF2": 4.17, "PBE0-D3(BJ)": 6.71, "r²SCAN": 4.83}}, "definitions": "A cell's energy of solution is that of moving one molecule or atom from the vacuum to the lowest site found in that cell, and is negative where it binds. The gas has to stay whole, with no new covalent bond, though it may bind to a metal's ion, and H₂O, NH₃, HF and H₂ to any cation. The potential relaxed it from dozens of starts in each cell, and r²SCAN+rVV10 from the lowest few of those. A real film also has rare sites that cells so small lack, which could hold the first of a gas more tightly. The gas's vibrations are harmonic, with the film held. One whose force constant is negative or under 0.05 eV/Å² is listed as soft, and is raised to that wherever it's used. The film's strain energy is that of its atoms as they stand, with the gas taken away, minus the relaxed film's. Two of the film's atoms count as bonded up to 0.33 Å beyond their covalent radii's sum, but not a metal to a metal, Si or Ge, nor two cations that only share an edge. A bond is listed as broken or made only if their distance also changes by more than 0.5 Å.", "cells_with_a_value": 5, "doubts": ["Some of these results are doubtful; see the notes after them."], "free_gas_in_r²SCAN+rVV10": {"bonds_Å": [0.964, 0.965], "wavenumbers_per_cm": [1610, 3790, 3910]}, "median_energy_of_solution_eV": {"r²SCAN+rVV10": -1.24, "rev-vdW-DF2": -1.06, "PBE0-D3(BJ)": -1.12, "r²SCAN": -0.98}, "methods_with_dispersion_agree": {"on_the_sign": true, "spread_eV": 0.18, "as_a_percent_of_r²SCAN+rVV10's": 15}, "r²SCAN+rVV10's_median_with_the_gas's_zero-point_energy_eV": -1.11, "by_cell": {"cell 1": {"energy_above_the_free_gas_eV": {"r²SCAN+rVV10": -0.94, "rev-vdW-DF2": -0.86, "PBE0-D3(BJ)": -0.86, "r²SCAN": -0.69}, "r²SCAN+rVV10": {"zero-point_energy_above_the_free_gas's_eV": 0.13, "gas's_wavenumbers_per_cm": [260, 280, 350, 710, 920, 1010, 1640, 2880, 3360], "gas's_bonds_Å": [0.988, 1.013], "nearest_contacts_Å": "H···O 1.63, H···O 1.86, O···Si 2.04, H···O 2.44, O···O 2.49, O···O 2.58", "gas's_Bader_charge": -0.06, "from_its_centre_to_the_untouched_film's_nearest_atom_Å": 2.35, "film's_largest_move_Å": "Si 0.27", "film's_strain_energy_eV": 0.93, "film's_bonds_changed": "none", "gas's_atoms_from_its_centre_Å": "O 0.00 -0.07 0.01; H 0.79 0.52 0.05; H -0.78 0.55 -0.17", "film's_atoms_within_4_Å_of_that_centre": "Si -0.02 -1.29 1.63; O 0.65 0.00 2.42; O 0.78 -2.36 0.60; O -1.80 1.79 -0.48; O -1.65 -1.39 1.49; O 2.36 1.51 0.17; O 1.18 -0.72 -2.97; O 0.39 3.24 0.59; O -2.17 1.46 2.09; O 0.54 2.00 -2.71; Y -0.13 2.08 2.74; Si -2.51 2.38 0.81; Y 2.63 0.75 -2.34; Si 1.97 2.98 0.79; O -3.22 -1.20 -1.43; O 3.45 -0.89 -1.16; O -1.85 0.36 -3.26; Y 1.79 -2.59 -2.14; O 0.19 -2.34 3.02"}}, "cell 2": {"energy_above_the_free_gas_eV": {"r²SCAN+rVV10": -1.11, "rev-vdW-DF2": -0.92, "PBE0-D3(BJ)": -1.09, "r²SCAN": -0.87}, "r²SCAN+rVV10": {"zero-point_energy_above_the_free_gas's_eV": 0.13, "gas's_wavenumbers_per_cm": [160, 250, 390, 550, 690, 810, 1630, 3280, 3600], "gas's_bonds_Å": [0.975, 0.99], "nearest_contacts_Å": "H···O 1.75, H···O 1.82, O···Y 2.32, H···O 2.51, H···Si 2.56, H···O 2.60", "gas's_Bader_charge": -0.02, "from_its_centre_to_the_untouched_film's_nearest_atom_Å": 2.37, "film's_largest_move_Å": "O 0.30", "film's_strain_energy_eV": 0.34, "film's_bonds_changed": "none", "gas's_atoms_from_its_centre_Å": "O -0.04 0.00 0.05; H -0.14 0.56 -0.74; H 0.73 -0.60 -0.11", "film's_atoms_within_4_Å_of_that_centre": "Y -0.97 0.81 2.02; O 0.83 -0.49 2.49; O 0.22 2.12 -1.61; O 1.90 -1.83 -0.53; O -0.36 -2.03 -1.86; O -0.52 2.76 0.89; O -2.70 1.48 0.73; Si 0.46 3.12 -0.30; O -3.02 -0.90 -0.33; Si 0.92 -2.85 -1.31; O 1.41 0.22 -2.98; Si 2.39 -0.10 2.41; O 1.93 2.86 0.34; O 3.31 -0.21 1.05; Si 0.60 1.68 -3.13; Si -3.53 0.63 -0.32; Y -2.09 -2.97 -0.76; O -2.79 -0.37 2.58"}}, "cell 3": {"energy_above_the_free_gas_eV": {"r²SCAN+rVV10": -1.74, "rev-vdW-DF2": -1.52, "PBE0-D3(BJ)": -1.62, "r²SCAN": -1.48}, "r²SCAN+rVV10": {"zero-point_energy_above_the_free_gas's_eV": 0.13, "gas's_wavenumbers_per_cm": [250, 330, 360, 670, 780, 1010, 1550, 3010, 3440], "gas's_bonds_Å": [0.985, 1.005], "nearest_contacts_Å": "H···O 1.58, H···O 1.99, H···O 2.28, O···Y 2.43, O···Y 2.45, H···Si 2.51", "gas's_Bader_charge": 0.0, "from_its_centre_to_the_untouched_film's_nearest_atom_Å": 2.49, "film's_largest_move_Å": "O 0.14", "film's_strain_energy_eV": 0.32, "film's_bonds_changed": "none", "gas's_atoms_from_its_centre_Å": "O 0.01 0.03 -0.05; H -0.55 0.34 0.72; H 0.37 -0.86 0.14", "film's_atoms_within_4_Å_of_that_centre": "Y 2.00 1.38 -0.40; Y -1.22 0.20 -2.17; O -1.20 1.23 1.86; O 2.38 -0.97 -0.93; O 0.71 1.40 -2.32; O 0.08 -2.82 -0.09; O 1.46 1.60 1.84; O -1.69 -1.88 1.42; Si -1.51 -2.52 -0.06; O -2.30 -1.52 -1.05; O -0.02 -1.73 -2.69; Si 0.13 1.77 2.73; O -2.91 1.21 -1.20; O 1.01 3.42 0.02; O 2.15 -1.84 2.26; Y 1.46 -3.07 -1.76; Si -2.75 1.49 2.34"}}, "cell 4": {"energy_above_the_free_gas_eV": {"r²SCAN+rVV10": -1.24, "rev-vdW-DF2": -1.06, "PBE0-D3(BJ)": -1.12, "r²SCAN": -0.98}, "r²SCAN+rVV10": {"zero-point_energy_above_the_free_gas's_eV": 0.13, "gas's_wavenumbers_per_cm": [220, 300, 340, 730, 790, 910, 1590, 3110, 3380], "gas's_bonds_Å": [0.986, 0.999], "nearest_contacts_Å": "H···O 1.66, H···O 1.74, O···Y 2.43, H···Si 2.49, H···O 2.61, O···O 2.61", "gas's_Bader_charge": -0.03, "from_its_centre_to_the_untouched_film's_nearest_atom_Å": 2.55, "film's_largest_move_Å": "O 0.15", "film's_strain_energy_eV": 0.36, "film's_bonds_changed": "none", "gas's_atoms_from_its_centre_Å": "O 0.06 0.03 0.01; H -0.09 -0.84 -0.46; H -0.81 0.41 0.29", "film's_atoms_within_4_Å_of_that_centre": "Y 0.85 1.92 -1.28; O 0.24 -2.34 -1.09; O -1.91 1.72 0.64; O 1.12 2.07 1.24; O 1.91 -1.85 0.88; O -0.98 1.37 -2.29; O 2.71 0.72 -0.61; Y 2.39 0.17 1.60; Si 1.76 -2.50 -0.60; O 0.78 -0.68 2.96; O -1.86 -1.96 2.11; O -3.42 -0.56 0.49; Y 0.15 -2.73 2.22; Si -3.37 1.08 0.38; O -2.22 -0.90 -2.73; Si -1.26 0.25 -3.43; O 2.79 -1.74 -1.69; O 0.10 -0.69 -3.69; Y -0.77 2.85 2.33; Si 3.38 -0.21 -1.72"}}, "cell 5": {"energy_above_the_free_gas_eV": {"r²SCAN+rVV10": -1.42, "rev-vdW-DF2": -1.18, "PBE0-D3(BJ)": -1.41, "r²SCAN": -1.19}, "r²SCAN+rVV10": {"zero-point_energy_above_the_free_gas's_eV": 0.07, "gas's_wavenumbers_per_cm": [260, 320, 540, 760, 940, 1190, 1260, 1450, 3720], "gas's_bonds_Å": [0.972, 1.146], "nearest_contacts_Å": "H···O 1.23, H···O 2.03, O···Y 2.35, O···Y 2.46, H···O 2.59, O···O 2.64", "gas's_Bader_charge": -0.03, "from_its_centre_to_the_untouched_film's_nearest_atom_Å": 2.19, "film's_largest_move_Å": "O 0.43", "film's_strain_energy_eV": 0.89, "film's_bonds_changed": "none", "gas's_atoms_from_its_centre_Å": "O 0.05 0.02 0.04; H -0.99 -0.38 0.29; H 0.12 0.07 -0.93", "film's_atoms_within_4_Å_of_that_centre": "O -2.11 -0.87 0.42; Y 1.14 1.91 0.90; Y 1.83 -1.50 0.80; O 1.96 0.82 -1.35; O 1.27 0.03 2.39; O 0.50 -2.73 -0.56; O -0.82 1.46 2.48; Si -0.05 0.31 3.29; O -0.13 -1.50 -2.98; O -0.50 3.32 0.09; Si -0.37 -2.83 -1.93; O -2.27 0.00 -2.74; Si -2.86 -1.97 1.29; Si 3.37 0.09 -1.53; O -1.92 -2.89 -1.54; O 3.74 -0.90 -0.34; O 1.19 -3.02 2.23; O -0.87 -1.01 3.75; Y -3.52 -1.13 -1.49; O 3.21 1.65 1.71"}}}, "notes_on_the_results": {"doubts": ["The gas broke up or bonded to the film in 230 of the learned potential's 1230 relaxations to a site. Those runs are left out. Many starts force it into tight places, so that share isn't a likelihood. Such a reaction could hold it more tightly, or carry it through in another form."]}, "run_times": ["r²SCAN+rVV10 relaxation and vibrations of the free gas, in VASP (3 atoms): 507 s on 16 vCPUs (Intel Xeon).", "single points in r²SCAN+rVV10, then rev-vdW-DF2, then r²SCAN, then PBE0-D3(BJ), in VASP, 16 runs (3 to 113 atoms): 158 to 3,004 s each on 16 vCPUs (AMD EPYC, Intel Xeon).", "r²SCAN+rVV10 relaxation of the film alone, in VASP, 11 runs (110 atoms): 250 to 4,185 s each on 16 vCPUs (AMD EPYC, Intel Xeon).", "the search for sites and paths with the learned potential PET-MAD-S 1.6, 5 runs (113 atoms): 8,440 to 11,112 s each on 16 vCPUs (AMD EPYC, Intel Xeon).", "r²SCAN+rVV10 relaxation of the gas at a site, in VASP, 13 runs (113 atoms): 262 to 1,095 s each on 16 vCPUs (AMD EPYC, Intel Xeon).", "r²SCAN+rVV10 search for the saddle at a top, in VASP, 53 runs (113 atoms): 320 to 4,271 s each on 16 vCPUs (AMD EPYC, Intel Xeon).", "r²SCAN+rVV10 relaxations from both sides of the highest top, in VASP, 6 runs (113 atoms): 734 to 2,844 s each on 16 vCPUs (AMD EPYC, Intel Xeon).", "single points in r²SCAN+rVV10, in VASP, 10 runs (110 atoms): 280 to 452 s each on 16 vCPUs (AMD EPYC, Intel Xeon).", "r²SCAN+rVV10 vibrations of the gas in the held film, in VASP, 10 runs (113 atoms): 1,115 to 4,468 s each on 16 vCPUs (AMD EPYC, Intel Xeon)."]}